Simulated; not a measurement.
{"formula": "Cs2UBr5Cl", "space_group": "I4mm", "property": "Bader charges", "method": {"name": "r²SCAN+U (U = 1 eV on uranium), with Bader's analysis of the density", "program": "our DFT code", "known_error": "In our tests on over 100 crystals, our DFT code's and VASP's mean charges of an element differed by 0.01 e in the median, and by about 0.3 e at most, in perchlorates, where our DFT code's match a calculation with all the electrons."}, "notes": ["A Bader charge is not an oxidation state: in a salt it's usually smaller, and in an alloy it also counts how the atoms share the space.", "Our own script averages the atoms' charges, and gives any maximum of the density on a bond between two like atoms of a non-metal or metalloid to those atoms.", "The values leave out spin–orbit coupling.", "The remaining notes are on the crystal's structure and ground state.", "The ground state's moments on uranium are the spins alone, without the orbital moments that spin–orbit coupling brings. The real moments on uranium, and their order, may be quite different, or they may vanish.", "In our tests on UO₂, CeO₂ and CeF₃, the gap in r²SCAN+U was about 1 to 3 eV too narrow (against the measured gaps in Chen and Kaltsoyannis, J. Phys. Chem. C 126, 11426, 2022; Lukens et al., Chemical Science, 2023; and Itoh et al., Journal of Luminescence, 2009).", "With spin–orbit coupling a gap in r²SCAN+U is usually too narrow, so it needn't be nearer the real one than the gap without.", "r²SCAN+U can choose the wrong magnetic order, or give one to a crystal that really has none."], "caution": "The crystal's structure or ground state is in some doubt; see the notes after the results.", "structure": {"cell": {"a": 7.931, "c": 11.054}, "sites": [["Cs", "4b", 0, 0.5, 0], ["U", "2a", 0, 0, 0.2484], ["Br", "2a", 0, 0, 0.5], ["Br", "8c", 0.249, 0.249, 0.2505], ["Cl", "2a", 0, 0, 0.0125]], "relaxed_in": "r²SCAN+U (U = 1 eV on uranium)", "starting_structure": "a calculated one from the Alexandria database"}, "values": {"mean_charges_e": {"Cs": 0.88, "U": 2.27, "Br": -0.67, "Cl": -0.69}, "mean_basin_volumes_Å3": {"Cs": 40.9, "U": 19.7, "Br": 41.4, "Cl": 36.6}}, "ground_state": {"method": "r²SCAN+U", "program": "our DFT code", "energy_above_hull_meV_per_atom": 2, "magnetic_order": "ferromagnetic", "kind_of_order_is_decided_in_this_method": false}, "notes_on_the_results": {"notes": ["The remaining notes are on the crystal's structure and ground state.", "The magnetic order is undecided, since the lowest states are too close to rank with confidence. The spins lie 7.9 Å or more apart and hardly couple, so they would be paramagnetic at all but the lowest temperatures.", "The gap depends on the order: in r²SCAN+U and on the same k-points, another state, with opposed spins and no net moment, has a gap that is 0.09 eV wider.", "An order of the f orbitals strains the crystal by up to 0.4% and shifts atoms by up to 0.08 Å, which is averaged out in the structure that is given."]}, "run_times": {"this_property": ["Our DFT code, r²SCAN+U single point with Bader charges (9 atoms, 128 k-points, spin-polarised): 38 s on 16 vCPUs (Intel Xeon)."]}}